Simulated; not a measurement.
{"formula": "KAgZrSe3", "space_group": "Cmcm", "property": "electric field gradients and quadrupole couplings", "method": {"name": "r²SCAN+rVV10", "program": "dft", "known_error": "In our tests on 74 crystals, 83 quadrupole couplings of various elements lay typically 10% from the measured ones, and within 25% four times in five, though small ones can be far off."}, "notes": ["The gradients are for atoms at rest. Vzz is the tensor's principal value of largest size. A coupling is the size of eQVzz/h, for the isotope's tabulated quadrupole moment Q (Stone, IAEA, INDC(NDS)-0833, 2021). A site's number counts its element's sites in the structure's order.", "The remaining notes are on the crystal's structure and ground state.", "r²SCAN+rVV10 puts Cu's and Ag's filled d levels too high, so such a compound's gap is typically 0.6 to 1.1 eV too narrow, and can close."], "caution": "The crystal's structure or ground state is in some doubt; see the notes after the results.", "structure": {"cell": {"a": 3.96, "b": 14.469, "c": 10.455}, "sites": [["K", "4c", 0, 0.2508, 0.25], ["Ag", "4c", 0, 0.5471, 0.25], ["Zr", "4a", 0, 0, 0], ["Se", "4c", 0, 0.9302, 0.25], ["Se", "8f", 0, 0.3712, 0.5341]], "relaxed_in": "r²SCAN+rVV10", "starting_structure": "a calculated one, made by putting other elements into a structure from the Materials Project or the Crystallography Open Database and relaxing it with the learned potential PET-OMat"}, "values": {"sites": {"K": {"Vzz_1e21_V_per_m2": 0.77, "asymmetry": 0.76, "Vzz_axis": "along a", "isotope": "39K", "quadrupole_coupling_size_MHz": 1.12, "highest_NQR_line_MHz": 0.612}, "Ag": {"Vzz_1e21_V_per_m2": -2.19, "asymmetry": 0.78}, "Zr": {"Vzz_1e21_V_per_m2": 4.82, "asymmetry": 0.34, "isotope": "91Zr", "quadrupole_coupling_size_MHz": 20.5, "highest_NQR_line_MHz": 6.02}, "Se1": {"Vzz_1e21_V_per_m2": -2.42, "asymmetry": 0.4}, "Se2": {"Vzz_1e21_V_per_m2": 7.97, "asymmetry": 0.44}}}, "ground_state": {"method": "r²SCAN+rVV10", "program": "dft", "energy_above_hull_meV_per_atom": 39, "magnetic_order": "none"}, "notes_on_the_results": {"notes": ["The remaining notes are on the crystal's structure and ground state.", "The crystal lies 39 meV per atom above another structure of this formula, one from Alexandria in space group P2_1/m."]}, "run_times": {"this_property": ["r²SCAN+rVV10 single point with electric field gradients (12 atoms, 144 k-points): 24 s on 4 vCPUs (AMD EPYC)."]}}